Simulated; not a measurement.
{"formula": "Na2Ba4Mo2O11", "space_group": "Amm2", "property": "refractive index and optical absorption", "method": {"name": "r²SCAN by independent particles, moved to HSE06's gap, without excitons, local fields, phonons or spin–orbit coupling", "program": "dft", "known_error": "In our tests on 54 crystals with direct gaps over 1.2 eV, it missed the refractive index measured below the gap by 3% on average, while Abbe numbers were about a quarter too high, and absorption near the edge was often only half the measured."}, "notes": ["The onsets share the error of HSE06's gap. In our tests on 35 oxides of early transition metals to which it gave over 4 eV, HSE06's gap was always wider than the measured one, mostly an edge of absorption, by 1.0 eV on average.", "Coordinates of k are in the reciprocal axes of the conventional cell.", "The remaining notes are on the crystal's structure and ground state.", "In a wide-gap oxide of Ti, V, Nb, Ta, Mo or W, the gap in r²SCAN is typically 0 to 15% below the measured edge of absorption, by our tests."], "values": {"refractive_index_at_long_wavelengths": 2.03, "electronic_permittivity": 4.13, "refractive_index_at_589_nm": 2.1, "refractive_index_at_589_nm_by_polarisation": {"along a": 2.15, "along b": 2.08, "along c": 2.06}, "birefringence_at_long_wavelengths": 0.065, "birefringence_at_589_nm": 0.082, "abbe_number": 22, "onset_of_direct_absorption_at_1_per_μm_eV": 4.17, "onset_above_band_gap_eV": 0.15, "onset_of_direct_absorption_at_10_per_μm_eV": 4.41, "direct_absorption_at_589_nm_per_μm": 0, "efficiency_of_an_ideal_solar_cell_0.5_μm_thick_by_direct_absorption_percent": 0.0}, "structure": {"cell": {"a": 8.526, "b": 8.273, "c": 8.37}, "sites": [["Na", "2a", 0, 0, 0], ["Na", "2b", 0.5, 0, 0.4697], ["Ba", "8f", 0.2226, 0.2462, 0.2555], ["Mo", "2a", 0, 0, 0.5063], ["Mo", "2b", 0.5, 0, 0.9904], ["O", "2a", 0, 0, 0.273], ["O", "2a", 0, 0, 0.7309], ["O", "2b", 0.5, 0, 0.2043], ["O", "4c", 0.2294, 0, 0.5075], ["O", "4c", 0.2777, 0, 0.9747], ["O", "4d", 0, 0.23, 0.498], ["O", "4e", 0.5, 0.2004, 0.8932]], "relaxed_in": "r²SCAN", "starting_structure": "a guess, made by putting other elements into another crystal's structure, and relaxing or resizing it with learned potentials"}, "ground_state": {"method": "r²SCAN", "program": "dft", "energy_above_hull_meV_per_atom": 0, "magnetic_order": "none"}, "notes_on_the_results": {"notes": ["Every transition is moved up by 1.01 eV, which makes the least direct gap 4.10 eV, as in HSE06. The band gap in HSE06 is 4.01 eV, and without phonons nothing is absorbed between the two.", "The transition across r²SCAN's least direct gap, at the zone-boundary point k = (0, 0, 1), is weak: its Kane energy 2|p|²/m is 0.06 eV, as a mean over polarisations (0.00 along a, 0.01 along b and 0.17 along c). That is summed over the 2 transitions within about 0.03 eV of the lowest. The first transition at that point whose mean Kane energy is 1 eV or more lies 1.77 eV higher.", "Some polarisation reaches 1 per μm at 4.12 eV, and at 4.20 eV all of them do, a spread of 0.08 eV. By axis, it is first reached at 4.20 eV along a, 4.19 eV along b and 4.12 eV along c.", "Up to 11 eV, the mean ε₂, smoothed by 0.1 eV, has peaks of 3.7 at 4.7 eV, 7.0 at 5.4 eV and 5.3 at 9.7 eV."]}, "run_times": {"this_property": ["HSE06 single point with band energies (19 atoms, 32 k-points, bands at 2 k-points): 22 s on 16 vCPUs (AMD EPYC).", "r²SCAN single point with independent-particle optics (19 atoms, 72 k-points, 36-point k-mesh for the optics, 168 bands, k·p interpolation between the k-points): 1.8 min on 4 vCPUs (Intel Xeon).", "r²SCAN single point with independent-particle optics (19 atoms, 72 k-points, 1 k-point for the optics, 62 empty bands): 57 s on 4 vCPUs (Intel Xeon).", "Together these used 17 vCPU-minutes."]}}